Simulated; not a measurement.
{"formula": "LaYPtAg", "space_group": "F-43m", "property": "plasma frequency and Fermi velocity", "method": {"name": "r²SCAN", "program": "The DFT code and BoltzTraP2 26.3.1", "known_error": "In our tests on 28 metals, its plasma frequencies missed the measured ones by 13% in the median and were mostly too high, most of all in the magnets Fe and FeSn, at 1.7 and 2.6 times the measured."}, "notes": ["BoltzTraP2 interpolated the bands from 84 irreducible k-points. The sums over the Fermi surface are at 300 K, without spin–orbit coupling. The plasma frequency is Drude's, unscreened. All electrons are taken to have one mean free path λ, which isn't calculated. Correlations that make electrons heavier are left out."], "values": {"plasma_frequency_eV": 4.65, "rms_fermi_velocity_1e5_m_per_s": 5.55, "resistivity_times_mean_free_path_1e-16_ohm_m2": 13.0}, "structure": {"cell": {"a": 7.278}, "sites": [["La", "4a", 0, 0, 0], ["Y", "4b", 0.5, 0.5, 0.5], ["Pt", "4c", 0.25, 0.25, 0.25], ["Ag", "4d", 0.75, 0.75, 0.75]], "relaxed_in": "r²SCAN", "starting_structure": "a calculated one from the Alexandria database"}, "ground_state": {"method": "r²SCAN", "program": "dft", "energy_above_hull_meV_per_atom": 96, "magnetic_order": "none"}, "notes_on_the_results": {"notes": ["On their own k-mesh, these sums have 0.65 states per eV and atom at the Fermi level."]}, "run_times": {"this_property": ["r²SCAN single point with band energies, 3 runs (4 atoms, 8×8×8 k-mesh): from 9 s (bands at 35 k-points) to 20 s (bands at 320 k-points) on 4 vCPUs (AMD EPYC), summing to 41 s.", "BoltzTraP2, band interpolation and Boltzmann transport, 2 runs (4 atoms, 4 bands): 5 s (35 irreducible k-points) and 7 s (84 irreducible k-points) on 4 vCPUs (AMD EPYC).", "Together these used 3.5 vCPU-minutes."]}}